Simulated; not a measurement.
{"series": "Capture at the levels of F_O–v_O in monoclinic HfO₂", "what_changes": "the charge", "about": "These values are gathered from the members' own records, and the series may have further members that aren't given here. A pair of members is compared in the methods that have both. The methods disagree on it if two put it in opposite orders, each by more than any stated margin, and it's otherwise too close to tell if one is within that margin. Signs are counted likewise. A percentage is null where the mean size is within the margin. Agreement between methods doesn't show that they're right.", "quantities": [{"quantity": "the level above the valence band, in eV", "methods_and_checks": ["DFT, in supercells of 120 to 224 sites, with the screened hybrid HSE06, r²SCAN with 1/ε∞ of exact exchange (DD-r²SCAN), the middle-range hybrid HISS and plain r²SCAN. Each has its own band edges and its own curves, along the line between the two charges' minima. A small v is a vacancy. HSE06's levels passed their lab check, missing 55 measured ones, mostly in Si, Ge and GaN, by 0.13 eV on average (10% of the gap), while HISS's and r²SCAN's failed it. HSE06's differences within a host missed by 0.14 eV, nearly their own mean size, its only three in oxides were about 0.4 eV too shallow, and no gate oxide or silicon nitride was checked."], "members": [{"member": "(+3/+2)", "note": "It lies on site 2 of O's 2 kinds (3 Hf at a mean 2.08 Å in the crystal) and site 2 of O's 2 kinds (3 Hf at a mean 2.08 Å in the crystal). Its own record has further notes.", "HSE06": 3.5, "DD-r²SCAN": 3.91, "HISS": 4.09, "r²SCAN": 2.7}, {"member": "(+1/0)", "note": "It lies on site 1 of O's 2 kinds (4 Hf at a mean 2.20 Å in the crystal) and site 2 of O's 2 kinds (3 Hf at a mean 2.08 Å in the crystal).", "HSE06": 5.01, "DD-r²SCAN": 5.47, "HISS": 5.71, "r²SCAN": 4.15}, {"member": "(0/-1)", "note": "It lies on site 1 of O's 2 kinds (4 Hf at a mean 2.20 Å in the crystal) and site 2 of O's 2 kinds (3 Hf at a mean 2.08 Å in the crystal).", "HSE06": 5.39, "DD-r²SCAN": 5.92, "HISS": 6.13, "r²SCAN": 4.54}, {"member": "(-1/-2)", "note": "It lies on site 1 of O's 2 kinds (4 Hf at a mean 2.20 Å in the crystal) and site 2 of O's 2 kinds (3 Hf at a mean 2.08 Å in the crystal). Its own record has further notes. It's outside the gap in r²SCAN.", "HSE06": 5.61, "DD-r²SCAN": 6.09, "HISS": 6.37, "r²SCAN": 4.71}], "agreement": {"margin": 0.03, "all methods": {"on_each_member's_sign": {"agree": 4, "disagree": 0}, "on_each_pair's_order": {"agree": 6, "disagree": 0}}, "DD-r²SCAN against HSE06": {"on_each_member's_sign": {"agree": 4, "disagree": 0}, "on_each_pair's_order": {"agree": 6, "disagree": 0}, "mean_difference": 0.47, "mean_absolute_difference_as_percent_of_the_mean_size": 9.6, "mean_absolute_difference_in_changes_between_members_as_percent_of_their_mean_size": 5.7}, "HISS against HSE06": {"on_each_member's_sign": {"agree": 4, "disagree": 0}, "on_each_pair's_order": {"agree": 6, "disagree": 0}, "mean_difference": 0.698, "mean_absolute_difference_as_percent_of_the_mean_size": 14.3, "mean_absolute_difference_in_changes_between_members_as_percent_of_their_mean_size": 8.2}, "r²SCAN against HSE06": {"on_each_member's_sign": {"agree": 4, "disagree": 0}, "on_each_pair's_order": {"agree": 6, "disagree": 0}, "mean_difference": -0.852, "mean_absolute_difference_as_percent_of_the_mean_size": 17.5, "mean_absolute_difference_in_changes_between_members_as_percent_of_their_mean_size": 4.6}}}, {"quantity": "the mean of the two charges' relaxation energies, in eV", "methods_and_checks": ["DFT, in supercells of 120 to 224 sites, with the screened hybrid HSE06, r²SCAN with 1/ε∞ of exact exchange (DD-r²SCAN), the middle-range hybrid HISS and plain r²SCAN. Each has its own band edges and its own curves, along the line between the two charges' minima. A small v is a vacancy. These missed their lab check: 20 in HSE06, mostly in GaN, were too large by 0.17 eV on average (53% of their mean), as an offset and not a factor, though changes within a host were good to 28%."], "members": [{"member": "(+3/+2)", "note": "It lies on site 2 of O's 2 kinds (3 Hf at a mean 2.08 Å in the crystal) and site 2 of O's 2 kinds (3 Hf at a mean 2.08 Å in the crystal). Its own record has further notes.", "HSE06": 1.31, "DD-r²SCAN": 1.35, "HISS": 1.4, "r²SCAN": 1.23}, {"member": "(+1/0)", "note": "It lies on site 1 of O's 2 kinds (4 Hf at a mean 2.20 Å in the crystal) and site 2 of O's 2 kinds (3 Hf at a mean 2.08 Å in the crystal). r²SCAN's rests on an extended curve.", "HSE06": 0.81, "DD-r²SCAN": 0.86, "HISS": 0.88, "r²SCAN": 0.73}, {"member": "(0/-1)", "note": "It lies on site 1 of O's 2 kinds (4 Hf at a mean 2.20 Å in the crystal) and site 2 of O's 2 kinds (3 Hf at a mean 2.08 Å in the crystal).", "HSE06": 0.67, "DD-r²SCAN": 0.71, "HISS": 0.74, "r²SCAN": 0.54}, {"member": "(-1/-2)", "note": "It lies on site 1 of O's 2 kinds (4 Hf at a mean 2.20 Å in the crystal) and site 2 of O's 2 kinds (3 Hf at a mean 2.08 Å in the crystal). Its own record has further notes. HSE06's, DD-r²SCAN's, HISS's and r²SCAN's rest on an extended curve.", "HSE06": 0.72, "DD-r²SCAN": 0.82, "HISS": 0.83, "r²SCAN": 0.62}], "agreement": {"margin": 0.03, "all methods": {"on_each_member's_sign": {"agree": 4, "disagree": 0}, "on_each_pair's_order": {"agree": 6, "disagree": 0}}, "DD-r²SCAN against HSE06": {"on_each_member's_sign": {"agree": 4, "disagree": 0}, "on_each_pair's_order": {"agree": 6, "disagree": 0}, "mean_difference": 0.0575, "mean_absolute_difference_as_percent_of_the_mean_size": 6.6, "mean_absolute_difference_in_changes_between_members_as_percent_of_their_mean_size": 9.5}, "HISS against HSE06": {"on_each_member's_sign": {"agree": 4, "disagree": 0}, "on_each_pair's_order": {"agree": 6, "disagree": 0}, "mean_difference": 0.085, "mean_absolute_difference_as_percent_of_the_mean_size": 9.7, "mean_absolute_difference_in_changes_between_members_as_percent_of_their_mean_size": 7.0}, "r²SCAN against HSE06": {"on_each_member's_sign": {"agree": 4, "disagree": 0}, "on_each_pair's_order": {"agree": 6, "disagree": 0}, "mean_difference": -0.0975, "mean_absolute_difference_as_percent_of_the_mean_size": 11.1, "mean_absolute_difference_in_changes_between_members_as_percent_of_their_mean_size": 8.5}}}, {"quantity": "the classical barrier to capturing an electron, in eV, where the level is in the gap and the curves give one under 2.5", "methods_and_checks": ["DFT, in supercells of 120 to 224 sites, with the screened hybrid HSE06, r²SCAN with 1/ε∞ of exact exchange (DD-r²SCAN), the middle-range hybrid HISS and plain r²SCAN. Each has its own band edges and its own curves, along the line between the two charges' minima. A small v is a vacancy. These missed their lab check: half of 16 in HSE06 were 0.12 to 2.3 eV where the measured activation energy is under 0.09, so a high one doesn't show that the real capture is slow."], "members": [{"member": "(+3/+2)", "note": "It lies on site 2 of O's 2 kinds (3 Hf at a mean 2.08 Å in the crystal) and site 2 of O's 2 kinds (3 Hf at a mean 2.08 Å in the crystal). Its own record has further notes. DD-r²SCAN's, HISS's and r²SCAN's rest on an extended curve."}, {"member": "(+1/0)", "note": "It lies on site 1 of O's 2 kinds (4 Hf at a mean 2.20 Å in the crystal) and site 2 of O's 2 kinds (3 Hf at a mean 2.08 Å in the crystal). DD-r²SCAN's and r²SCAN's rest on an extended curve.", "HSE06": 0.0, "DD-r²SCAN": 0.03, "HISS": 0.0, "r²SCAN": 0.02}, {"member": "(0/-1)", "note": "It lies on site 1 of O's 2 kinds (4 Hf at a mean 2.20 Å in the crystal) and site 2 of O's 2 kinds (3 Hf at a mean 2.08 Å in the crystal).", "HSE06": 0.04, "DD-r²SCAN": 0.0, "HISS": 0.03}, {"member": "(-1/-2)", "note": "It lies on site 1 of O's 2 kinds (4 Hf at a mean 2.20 Å in the crystal) and site 2 of O's 2 kinds (3 Hf at a mean 2.08 Å in the crystal). Its own record has further notes. DD-r²SCAN's rests on an extended curve.", "DD-r²SCAN": 0.03}]}]}